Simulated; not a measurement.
{"formula": "K3La2CeSe6", "space_group": "C2/m", "property": "Bader charges", "method": {"name": "r²SCAN+rVV10, with Bader's analysis of the density", "program": "our DFT code", "known_error": "In our tests on over 100 crystals, our DFT code's and VASP's mean charges of an element differed by 0.01 e in the median, and by about 0.3 e at most, in perchlorates, where our DFT code's match a calculation with all the electrons."}, "notes": ["A Bader charge is not an oxidation state: in a salt it's usually smaller, and in an alloy it also counts how the atoms share the space.", "Our own script averages the atoms' charges, and gives any maximum of the density on a bond between two like atoms of a non-metal or metalloid to those atoms.", "The remaining notes are on the crystal's structure and ground state.", "r²SCAN leaves the 4f electron of trivalent Ce at the Fermi level, which can make an insulator a metal. A partly filled 4f shell has several states in r²SCAN, and a calculation can end in one that is up to 0.1 eV per atom above the lowest.", "r²SCAN+rVV10 can choose the wrong magnetic order, or give one to a crystal that really has none."], "caution": "The crystal's structure or ground state is in some doubt; see the notes after the results.", "structure": {"cell": {"a": 7.62, "b": 13.2, "c": 7.953, "beta": 108.63}, "sites": [["K", "2a", 0, 0, 0], ["K", "4g", 0, 0.3332, 0], ["La", "4h", 0, 0.1666, 0.5], ["Ce", "2d", 0, 0.5, 0.5], ["Se", "4i", 0.2409, 0, 0.715], ["Se", "8j", 0.2371, 0.3346, 0.715]], "relaxed_in": "r²SCAN+rVV10", "starting_structure": "a calculated one from the Alexandria database"}, "values": {"mean_charges_e": {"K": 0.8, "La": 1.86, "Ce": 1.82, "Se": -1.32}, "mean_basin_volumes_Å3": {"K": 21.8, "La": 22.3, "Ce": 21.6, "Se": 41.2}}, "ground_state": {"method": "r²SCAN+rVV10", "program": "our DFT code", "energy_above_hull_meV_per_atom": 0, "magnetic_order": "ferromagnetic", "kind_of_order_is_decided_in_this_method": false}, "notes_on_the_results": {"notes": ["The remaining notes are on the crystal's structure and ground state.", "The magnetic order is undecided, since the lowest states are too close to rank with confidence. The spins lie 7.6 Å or more apart and hardly couple, so they would be paramagnetic at all but the lowest temperatures.", "Beside the open 4f shell of trivalent Ce, the gap in r²SCAN+rVV10 usually opens at the 4f levels, and one of this size was typically a third of HSE06's in our tests."]}, "run_times": {"this_property": ["Our DFT code, r²SCAN+rVV10 single point with Bader charges (12 atoms, 108 k-points, spin-polarised): 75 s on 16 vCPUs (Intel Xeon)."]}}